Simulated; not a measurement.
{"formula": "LiSrPdP2", "space_group": "I-4m2", "property": "relaxed structure and formation energy", "method": {"name": "r²SCAN", "program": "dft", "known_error": "On compounds other than oxides and halides in our tests, it missed measured formation enthalpies by 0.06 eV per atom and volumes by 1.6% on average. Its competing phases and elements may have used any of our builds. Put on one zero, their energies agreed within 0.13 meV per atom in nine of ten, but about one magnetic run in fifty ended in another state."}, "notes": ["A learned potential took the relaxation's first steps, and DFT finished it. No distortion of lower symmetry was looked for, except any that an order of spins or orbitals brings, so the crystal may be unstable against one.", "The hull is built from a list of measured and predicted phases of these elements, in the same method. Most of those were relaxed by a learned potential and then loosely by DFT, which in a few left the potential's cell as it was.", "In our tests the cohesive energies of 22 transition metals missed by 0.4 eV per atom on average, and a compound carries its elements' errors in proportion.", "The states at the Fermi level are averaged over about 0.1 eV.", "Our list of phases has no other structure of this formula, so none was compared."], "structure": {"cell": {"a": 4.179, "c": 10.057}, "sites": [["Li", "2a", 0, 0, 0], ["Sr", "2c", 0, 0.5, 0.25], ["Pd", "2b", 0, 0, 0.5], ["P", "4f", 0, 0.5, 0.6381]], "relaxed_in": "r²SCAN", "before_relaxation": {"source": "a calculated one from the Open Quantum Materials Database", "space_group": "I-4m2", "cell": {"a": 4.111, "c": 10.243}, "sites": [["Li", "2a", 0, 0, 0], ["Sr", "2c", 0, 0.5, 0.25], ["Pd", "2b", 0, 0, 0.5], ["P", "4f", 0, 0.5, 0.639]]}}, "values": {"formation_energy_eV_per_atom": -0.994, "energy_above_hull_meV_per_atom": 0, "cohesive_energy_eV_per_atom": 3.84, "band_gap_eV": 0.0, "states_at_fermi_level_per_eV_per_atom": 0.23, "unenhanced_sommerfeld_coefficient_mJ_per_K2_per_mol_of_atoms": 0.54, "density_g_per_cm3": 4.97, "volume_Å3_per_atom": 17.56, "magnetic_order": "none", "dimensions_of_bonding": 3, "is_polar": false, "nearest_neighbours_Å": {"P–P": 2.25, "Li–P": 2.51, "Pd–P": 2.51, "Sr–P": 3.16}, "neighbours": {"Li": "4 P at 2.51 Å and 4 Pd at 2.95 Å [LiP₄ tetrahedron]", "Sr": "8 P at 3.16 Å [2 more P at 3.90 Å]", "Pd": "4 P at 2.51 Å and 4 Li at 2.95 Å [PdP₄ tetrahedron]", "P": "1 P at 2.25 Å, 2 Li at 2.51 Å, 2 Pd at 2.51 Å and 4 Sr at 3.16 Å"}, "shortest_distances_of_other_pairs_Å": {"Li–Sr": 3.27, "Sr–Pd": 3.27}, "lowest_mixture_of_other_formulas": [{"formula": "Sr2Pd3P3", "space_group": "Immm", "share_of_atoms": 0.32, "formation_energy_eV_per_atom": -1.006, "structure_is_from": "the Materials Project"}, {"formula": "Li2SrP2", "space_group": "I4/mmm", "share_of_atoms": 0.3, "formation_energy_eV_per_atom": -0.982, "structure_is_from": "OQMD"}, {"formula": "Li2PdP2", "space_group": "P4/mbm", "share_of_atoms": 0.2, "formation_energy_eV_per_atom": -0.713, "structure_is_from": "Alexandria"}, {"formula": "Sr3Pd2P4", "space_group": "C2/m", "share_of_atoms": 0.18, "formation_energy_eV_per_atom": -1.087, "structure_is_from": "Alexandria"}], "energy_above_that_mixture_meV_per_atom": -39}, "notes_on_the_results": {"notes": ["Through its 4 P, Li shares edges with 4 Sr and 4 Pd, and corners with 4 Li (Li–P–Li 113°) and 8 Sr. Through its 8 P, Sr shares faces with 4 Sr, edges with 4 Li, 4 Sr and 4 Pd, and corners with 8 Li and 8 Pd. Through its 4 P, Pd shares edges with 4 Li and 4 Sr, and corners with 8 Sr and 4 Pd (Pd–P–Pd 113°).", "The formation energy is relative to bcc Li, fcc Sr (ferromagnetic in r²SCAN, unlike the real metal; the moments lower that metal by about 8 meV per Sr atom), fcc Pd (ferromagnetic in r²SCAN, unlike the real metal; the moments lower that metal by about 10 meV per Pd atom) and black P (measured enthalpies usually start from red P or else from white P, which lies higher).", "The relaxed crystal is itself among the listed phases, one from OQMD.", "No moments survive from a start with parallel spins."]}, "run_times": {"relaxation_and_ground_state": ["The learned potential PET-MAD, first guess at the structure, which DFT may not use (5 atoms): 13 s on 4 vCPUs (AMD EPYC).", "r²SCAN single point, 4 runs (5 atoms): from 7 s (400 k-points, light settings) to 17 s (972 k-points) on 4 vCPUs (Intel Xeon), summing to 45 s.", "r²SCAN relaxation (5 atoms, 512 k-points, 6 steps): 21 s on 4 vCPUs (Intel Xeon).", "r²SCAN single point with band energies (5 atoms, 512 k-points, bands at 210 k-points): 27 s on 4 vCPUs (Intel Xeon).", "Together these used 7.1 vCPU-minutes."]}}